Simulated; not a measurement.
{"formula": "Rb3La2CeS6", "space_group": "C2/m", "property": "refractive index and optical absorption", "method": {"name": "r²SCAN+rVV10 by independent particles, moved to HSE06's gap, without excitons, local fields, phonons or spin–orbit coupling", "program": "dft", "known_error": "We have no test on magnets, and in our tests on 54 other crystals with direct gaps over 1.2 eV, it missed the refractive index measured below the gap by 3% on average."}, "notes": ["Spin–orbit coupling, which is left out, splits a partly filled f shell, and may change the gap and this spectrum markedly.", "The onsets share the error of HSE06's gap. We have no test on such magnets, and in our tests on 44 magnetic insulators of 3d metals HSE06 missed the measured gap by 0.7 eV on average.", "Coordinates of k are in the reciprocal axes of the conventional cell.", "The remaining notes are on the crystal's structure and ground state.", "r²SCAN leaves the 4f electron of trivalent Ce at the Fermi level, which can make an insulator a metal. A partly filled 4f shell has several states in r²SCAN, and a calculation can end in one that is up to 0.1 eV per atom above the lowest.", "r²SCAN+rVV10 can choose the wrong magnetic order, or give one to a crystal that really has none."], "caution": "Some of these results are doubtful; see the notes after them.", "values": {"refractive_index_at_long_wavelengths": 1.98, "electronic_permittivity": 3.91, "refractive_index_at_589_nm": 2.03, "refractive_index_at_589_nm_by_polarisation": {"perpendicular to the ab plane": 1.96, "along a": 2.06, "along b": 2.06}, "birefringence_at_long_wavelengths": 0.086, "birefringence_at_589_nm": 0.098, "abbe_number": 26, "onset_of_direct_absorption_at_1_per_μm_eV": 3.18, "onset_above_band_gap_eV": 0.13, "onset_of_direct_absorption_at_10_per_μm_eV": 5.37, "direct_absorption_at_589_nm_per_μm": 0, "efficiency_of_an_ideal_solar_cell_0.5_μm_thick_by_direct_absorption_percent": 1.9}, "structure": {"cell": {"a": 7.41, "b": 12.835, "c": 7.989, "beta": 108.01}, "sites": [["Rb", "2a", 0, 0, 0], ["Rb", "4g", 0, 0.3333, 0], ["La", "4h", 0, 0.1666, 0.5], ["Ce", "2d", 0, 0.5, 0.5], ["S", "4i", 0.2363, 0, 0.7004], ["S", "8j", 0.232, 0.3347, 0.7004]], "relaxed_in": "r²SCAN+rVV10", "starting_structure": "a calculated one from the Alexandria database"}, "ground_state": {"method": "r²SCAN+rVV10", "program": "dft", "energy_above_hull_meV_per_atom": 0, "magnetic_order": "ferromagnetic", "kind_of_order_is_decided_in_this_method": false}, "notes_on_the_results": {"notes": ["Every transition is moved up by 2.15 eV, which makes the least direct gap 3.04 eV, as in HSE06. That is also its band gap.", "The transition across r²SCAN+rVV10's least direct gap, at the zone-boundary point k = (0, 1, 0), is weak: its Kane energy 2|p|²/m is 0.01 eV, as a mean over polarisations. The first transition at that point whose mean Kane energy is 1 eV or more lies 2.27 eV higher.", "Some polarisation reaches 1 per μm at 3.16 eV, but from 4.39 to 5.27 eV none does, and only at 5.30 eV do they all. The first polarisation lies along a and the last perpendicular to the ab plane, 88° apart. In between, the strongest absorption falls back to 0.07 per μm, at 4.96 eV.", "Up to 10 eV, the mean ε₂, smoothed by 0.1 eV, has peaks of 4.9 at 6.1 eV, 5.4 at 6.8 eV and 6.6 at 8.7 eV.", "Sunlight (AM1.5G) offers 1.6 mA/cm² above the band gap of 3.04 eV, of which a film 500 nm thick on a mirror, with no reflection at its front, absorbs 0.8. With only the radiative loss of a perfect absorber with that gap, a film's efficiency would be 1.9%. That is as uncertain as the absorption near the edge.", "The shift exceeds the gap that it corrects, so the strength of the absorption near the edge is uncertain. Where that absorption is strong, the index is uncertain too, even at long wavelengths. In a magnet one shift for all transitions is crude, and those within an ion's own shell, which colour many such crystals, are missing. r²SCAN+rVV10 misplaces the f levels of La and Ce, so the transitions from or to them are unreliable.", "A weaker band lies below the main absorption, and the onset at 1 per μm may be either's.", "The remaining notes are on the crystal's structure and ground state.", "The magnetic order is undecided, since the lowest states are too close to rank with confidence. The spins lie 7.4 Å or more apart and hardly couple, so they would be paramagnetic at all but the lowest temperatures.", "Beside the open 4f shell of trivalent Ce, the gap in r²SCAN+rVV10 usually opens at the 4f levels, and one of this size was typically a third of HSE06's in our tests."]}, "run_times": {"this_property": ["HSE06 single point with band energies (12 atoms, 3×3×3 k-mesh, bands at 5 k-points, spin-polarised): 2.9 min on 16 vCPUs (AMD EPYC).", "r²SCAN+rVV10 single point with independent-particle optics, 2 runs (12 atoms, 108 k-points, spin-polarised): 52 s (1 k-point for the optics, 56 empty bands) and 8.1 min (100 empty bands, k·p interpolation between the k-points) on 16 vCPUs.", "Together these used 3.2 vCPU-hours."]}}